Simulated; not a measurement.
{"formula": "CaSnSe2", "space_group": "P4/nmm", "property": "effective masses", "method": {"name": "r²SCAN+rVV10 without spin–orbit coupling or phonons, as the bare bands' conductivity masses, averaged over each edge's carriers at 300 K", "program": "The DFT code and BoltzTraP2 26.3.1", "known_error": "In our tests against HSE06 with spin–orbit coupling, r²SCAN's mean masses were 8% off for the electrons of 12 semiconductors and 13% off for the holes of nine, which were mostly too light."}, "notes": ["A carrier's mass is the harmonic mean over directions.", "The distance to the next band is the least at one k-point, among the states within 0.1 eV of the edge.", "Spin–orbit coupling on its heavy atoms can change the masses markedly.", "Coordinates of k are in the reciprocal axes of the conventional cell."], "caution": "The crystal's structure or ground state is in some doubt; see the notes after the results.", "structure": {"origin_choice": 2, "cell": {"a": 4.209, "c": 11.978}, "sites": [["Ca", "2c", 0.25, 0.25, 0.1247], ["Sn", "2c", 0.25, 0.25, 0.6275], ["Se", "2c", 0.25, 0.25, 0.3702], ["Se", "2c", 0.25, 0.25, 0.8766]], "relaxed_in": "r²SCAN+rVV10", "starting_structure": "a calculated one from the Open Quantum Materials Database"}, "values": {"electron_mass_mₑ": 0.14, "electron_masses_by_direction_mₑ": {"in the ab plane": 0.097, "along c": 2.0}, "electron_density_of_states_mass_mₑ": 0.78, "effective_density_of_conduction_states_at_300_K_per_cm3": 1.7e+19, "conduction_bottom_at": "near k = (0.47, 0, 0)", "distance_to_the_next_conduction_band_eV": 0.06, "hole_mass_mₑ": 0.1, "hole_masses_by_direction_mₑ": {"in the ab plane": 0.07, "along c": 3.3}, "hole_density_of_states_mass_mₑ": 0.83, "effective_density_of_valence_states_at_300_K_per_cm3": 1.9e+19, "valence_top_at": "near k = (0.47, 0, 0.47)", "distance_to_the_next_valence_band_eV": 0.07}, "ground_state": {"method": "r²SCAN+rVV10", "program": "dft", "energy_above_hull_meV_per_atom": 40, "magnetic_order": "none"}, "notes_on_the_results": {"notes": ["The conduction band comes within 0.02 eV of its bottom at a point near k = (0.46, 0, 0) too.", "The valence band comes within 0.02 eV of its top at a point near k = (0.47, 0, 0.5) too.", "The interpolation failed our checks on a uniform k-mesh of 240 points, so these masses are from one of 672, with any finer points near the band edges.", "The remaining notes are on the crystal's structure and ground state.", "The crystal's relaxation began in space group P2_1/m with 8 atoms in the primitive cell, and ended within 0.03 Å of the higher symmetry of space group P4/nmm.", "Another structure of this formula, one from Alexandria in space group P4/mmm, lies 16 meV per atom below the crystal.", "In r²SCAN+rVV10, a gap as narrow as this crystal's is often half the real one, or less."]}, "run_times": {"this_property": ["r²SCAN+rVV10 single point with band energies, 11 runs (8 atoms, 112 k-points): from 9 s (bands at 77 k-points) to 19 s (bands at 735 k-points) on 16 vCPUs (AMD EPYC), summing to 2.5 min.", "r²SCAN+rVV10 single point with band energies, 3 runs (8 atoms, 112 k-points): from 11 s to 15 s (both of those: bands at 2 k-points) on 4 vCPUs (AMD EPYC), summing to 41 s.", "BoltzTraP2, band interpolation and Boltzmann transport (8 atoms, 4 bands, 582 irreducible k-points): 27 s on 4 vCPUs (AMD EPYC).", "BoltzTraP2, band interpolation and Boltzmann transport (8 atoms, 4 bands, 1,662 irreducible k-points): 2.3 min on 32 vCPUs (AMD EPYC).", "Together these used 2.0 vCPU-hours."]}}